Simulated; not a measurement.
{"formula": "YbO(OH)", "space_group": "P2_1/m", "property": "lattice thermal conductivity", "of": {"temperature_K": 300}, "method": {"name": "the phonons' Boltzmann equation with three-phonon, four-phonon and isotope scattering but none by spins, and wave-like tunnelling between branches, on forces from r²SCAN", "program": "The DFT code, phono3py 4.13 and FourPhonon 1.3, with our own scripts for the force constants", "known_error": "In our tests near 300 K, some in PBEsol, crystals that were too anharmonic for this method or had imaginary modes came out at 0.3 to 4 times the measured value."}, "notes": ["The crystal is taken as perfectly ordered, and any mixing of its elements on one kind of site, as in a solid solution, would usually lower the conductivity, and greatly if their masses differ widely.", "The forces are those of the antiferromagnetic state that was calculated, at 0 K. Heat that the spins carry is left out, and so is their scattering of phonons. That scattering would lower the lattice's part, above all where the spins are disordered. In our test at 300 K, MnF₂, MnO and MnTe, and NiO and Fe₂O₃ with a U, came out at 0.7 to 1.4 times their measured conductivities, but Cr₂O₃ at 3.4 times.", "Wavevectors q are in the reciprocal axes of the conventional cell.", "The values leave out spin–orbit coupling.", "The remaining notes are on the crystal's structure and ground state.", "r²SCAN binds trivalent Yb too weakly, by about 0.6 eV for each Yb atom beyond its usual error, and divalent YbCl₂ by 0.4, in our tests against measurement. It also puts Yb's filled 4f levels too high, which narrows the gap of a compound of divalent Yb or closes it.", "Beside the open 4f shell of trivalent Ce, Eu or Yb, the gap in r²SCAN usually opens at the 4f levels, and was 4 to 8 times too narrow in our tests on five oxides.", "With spin–orbit coupling a gap in r²SCAN is usually too narrow, so it needn't be nearer the real one than the gap without.", "r²SCAN can choose the wrong magnetic order, or give one to a crystal that really has none."], "caution": "Some of these results are doubtful; see the notes after them.", "structure": {"cell": {"a": 4.26, "b": 3.563, "c": 5.839, "beta": 109.07}, "sites": [["Yb", "2e", 0.1696, 0.25, 0.3116], ["O", "2e", 0.7335, 0.25, 0.4453], ["O", "2e", 0.7512, 0.25, 0.9365], ["H", "2e", 0.5186, 0.25, 0.9188]], "relaxed_in": "r²SCAN", "starting_structure": "a calculated one from the Materials Project"}, "values": {"conductivity_W_per_m_K": null}, "ground_state": {"method": "r²SCAN", "program": "dft", "energy_above_hull_meV_per_atom": 0, "magnetic_order": "antiferromagnetic", "kind_of_order_is_decided_in_this_method": false}, "notes_on_the_results": {"notes": ["The conductivity isn't settled, since the calculation gives its phonons a mean width of 71.2% of their frequencies, counting none as over 100%, which is too wide for the method, whose limit is 8%. That width may be the method's error, since the crystal has stiff bonds, with phonons up to 3806 cm⁻¹, and where such bonds swing, as in a molecular ion, this method can overstate four-phonon scattering. Without four-phonon scattering, whose calculated rates are unsure once they are so high, the mean width would be 3.9%. The fitted force constants give no imaginary phonon.", "The solution itself came to 1.15 W/(m K), as a mean over directions. That and the figures below may be far off, and count as no values. In our tests, crystals that were too anharmonic mostly came out at 0.4 to 0.9 times their measured conductivities, but CuI at 4 times. The force constants were fitted to the forces in 86 randomly displaced supercells, with Born charges found by perturbation theory with PBEsol+U, on the crystal as relaxed in that, with a U of 5.4 eV on Yb.", "By direction, the solution came to 1.56 W/(m K) along a, 0.77 along b and 1.18 along c, and its principal values are 0.77, 1.13 and 1.56. The lowest lies along b.", "The heat capacity is 2.81 MJ/(m³ K). In displacements as large as classical thermal motion's, the cubic forces are 17% of the harmonic ones. The strongest bonds set that figure, which says little of a loosely held atom. Over all the modes, most of which carry little heat, the phonons' widths are on average 71.2% of their frequencies, and would be 3.9% without four-phonon scattering. Four-phonon collisions make 77% of the scattering of those that carry the heat.", "Half of the heat is carried by phonons below 44 cm⁻¹, and nine tenths below 136, in a spectrum that reaches 3806 and whose widest gap runs from 841 to 3784. Half is carried by free paths of over 16 nm, in modes that hold 0.22% of the heat capacity. Half is carried by phonons that are faster than 2.8 km/s, and half by those that live longer than 5.3 ps. These medians follow whichever modes still carry the heat, so more scattering can raise them. Those figures are of the mean over directions. In the worst one, half of the heat is carried by modes that hold 0.33% of the heat capacity, and the carriers' velocities have a median component that way of 2.1 km/s, and their lifetimes a median of 1.2 ps. In the best, those are 0.13%, 2.4 km/s and 5.2 ps.", "By frequency, in steps of 50 cm⁻¹ from zero, the shares of the heat are 57, 28, 7, 3, 0 and 1%, with 5% above 300. By branch, counted from the lowest at each wavevector, the first 6 carry 15, 40, 32, 2, 3 and 2%, and the other 18 together 6%.", "These are the 8 modes with the largest shares of the heat on this mesh of 1,287 wavevectors, each with its number of equivalent wavevectors, its frequency, speed and lifetime, and their joint share: branch 3 at q = (0, 0, 1/9), ×2, 34 cm⁻¹, 5.0 km/s, 20 ps, 10.1%; branch 2 at q = (1/11, 1/13, −1/9), ×4, 34 cm⁻¹, 3.1 km/s, 11 ps, 4.0%; branch 2 at q = (0, 0, 1/9), ×2, 19 cm⁻¹, 2.8 km/s, 25 ps, 4.0%; branch 3 at q = (0, 0, 2/9), ×2, 67 cm⁻¹, 4.8 km/s, 12 ps, 4.0%; branch 2 at q = (1/11, 0, −1/9), ×2, 24 cm⁻¹, 2.8 km/s, 18 ps, 3.2%; branch 3 at q = (1/11, 0, 1/9), ×2, 56 cm⁻¹, 4.6 km/s, 7.9 ps, 2.7%; branch 3 at q = (1/11, 0, −1/9), ×2, 40 cm⁻¹, 4.7 km/s, 5.3 ps, 2.6%; branch 2 at q = (0, 1/13, 0), ×2, 24 cm⁻¹, 3.2 km/s, 10 ps, 2.4%. The modes nearest Γ also stand for the longer waves that the mesh misses, so their shares, and those of the lowest frequencies, depend on the mesh. The four-phonon rates are sampled at random, so the lifetime and share of a mode that is scattered mostly that way can be far off.", "It would be the same with one isotope of each element, and the same by relaxation times, which treat every collision as resisting the flow. Tunnelling between modes gives 44% of it, or 0.51 W/(m K), which is left out of the shares of the heat above. Our own correction for the longest sound waves, which phono3py's mesh samples poorly, gives 10% of the conductivity. In grains of 100 nm, whose walls scatter every phonon, it is 1.01 W/(m K), or 88% as much. That includes 0.51 W/(m K) of tunnelling, which was calculated again with the walls' scattering added to the modes' widths. Of the heat in those grains, tunnelling aside, half is carried below 51 cm⁻¹ and nine tenths below 160, and the lowest three branches carry 84%. With tunnelling, the conductivity within such a grain is 1.45 W/(m K) along a, 0.73 along b and 0.91 along c. Tunnelling isn't calculated again for the mean value with one isotope of each element, but is held at 0.51 W/(m K). No value is given without four-phonon scattering, since it came out over three times as high or unphysical, as can happen where a mode has almost no three-phonon decay on the mesh.", "By the fitted force constants, the lowest optical mode at Γ is 125 cm⁻¹, moving the atoms mostly along b, with 99% of its kinetic energy on Yb; and the lowest mode of the waves that double the cell, at q = (0, 0, 1/2), is 58 cm⁻¹, moving the atoms mostly along b, with 89% of its kinetic energy on Yb and 11% on O. A mode can be low because its atoms are heavy, so these shares needn't show which atom is held most loosely.", "At 300 K its phonons are strongly damped. Heat then also shifts their frequencies, which is left out, and can change the value by a third or more. The widths and the four-phonon share may be too high, and the conductivity too low, since the crystal has stiff bonds, with phonons up to 3806 cm⁻¹, and where such bonds swing, as in a molecular ion, this method can overstate four-phonon scattering. Hydrogen's zero-point motion is large, and its effect on the force constants is left out. In our test, r²SCAN gave LiH 1.5 times its measured conductivity, and NaH 3 times a pressed pellet's.", "Its harmonic spectrum, by frozen waves, isn't settled, since shifts of the atoms by about 0.003 Å changed the energy or the moments by more than harmonic forces allow. So its stability isn't known, and the same may have spoilt the numbers here.", "The remaining notes are on the crystal's structure and ground state.", "Learned potentials relaxed some other structures of this formula and put them higher, and DFT didn't calculate them, so one may still be lower.", "The magnetic order is undecided, since the lowest states are too close to rank with confidence."]}, "run_times": {"this_property": ["Drawing of randomly displaced supercells: 2 s on 4 vCPUs (AMD EPYC).", "r²SCAN single point, 90 runs (spin-polarised): from 22 s (48 atoms, 12 k-points) to 2.4 min (80 atoms, 24 k-points) on 16 vCPUs (AMD EPYC), summing to 75 min.", "PBEsol+U single point, 4 runs (16 atoms, spin-polarised): from 11 s (40 k-points, light settings) to 49 s (60 k-points) on 4 vCPUs (AMD EPYC), summing to 94 s.", "PBEsol+U single point (16 atoms, 224 k-points, spin-polarised): 20 s on 16 vCPUs (AMD EPYC).", "PBEsol+U search for the lowest filling of the orbitals, 2 runs (16 atoms, 18 k-points, spin-polarised, light settings): 7 to 38 s each on 4 vCPUs (AMD EPYC).", "PBEsol+U relaxation (16 atoms, 60 k-points, spin-polarised, 8 steps): 47 s on 16 vCPUs (AMD EPYC).", "PBEsol+U single point with band energies, 2 runs (16 atoms, 224 k-points, spin-polarised): 23 s (bands at 21 k-points) and 32 s (bands at 132 k-points) on 16 vCPUs (AMD EPYC).", "PBEsol+U DFPT permittivity and Born charges with their ground state (16 atoms, 100 k-points, 400-point k-mesh for the field's response in a reduced basis, spin-polarised): 4.4 min on 16 vCPUs (AMD EPYC).", "phono3py and FourPhonon, phonon Boltzmann transport with three-phonon scattering and randomly sampled four-phonon processes, after a fit of force constants to given forces (8 atoms, 1,287 three-phonon q-points): 5.2 min on 16 vCPUs (AMD EPYC).", "Together these used 23 vCPU-hours."]}}